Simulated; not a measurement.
{"formula": "Ba2TbSbO6", "space_group": "Fm-3m", "property": "effective masses", "method": {"name": "r²SCAN without spin–orbit coupling or phonons, as the bare bands' conductivity masses, averaged over each edge's carriers at 300 K", "program": "Our DFT code and BoltzTraP2 26.3.1", "known_error": "We have no test with 4f electrons in the core, and in our tests against HSE06 with spin–orbit coupling, r²SCAN's mean masses were 8% off for the electrons of 12 semiconductors and 13% off for the holes of nine, which were mostly too light."}, "notes": ["The distance to the next band is the least at one k-point, among the states within 0.1 eV of the edge.", "Real 4f levels, which are left out, can lie within the gap, and then take the place of a band edge.", "The remaining notes are on the crystal's structure and ground state.", "Tb is calculated as trivalent, with its 4f electrons held in the core, so their moment and levels are left out. Its PAW file is pslibrary's, regenerated with an added f projector that was set by agreement with VASP.", "The gap in r²SCAN is usually too narrow, but the 4f levels that are left out, above all Pr's and Tb's, can really lie inside a wide gap, and make the real one narrower still.", "The ground state's values with spin–orbit coupling are our DFT code's without it, plus the changes that VASP finds in r²SCAN, since our DFT code can't add it with our PAW files that hold 4f electrons in the core."], "values": {"electron_mass_mₑ": 0.41, "electron_density_of_states_mass_mₑ": 0.4, "effective_density_of_conduction_states_at_300_K_per_cm3": 6.4e+18, "conduction_bottom_at": "Γ", "distance_to_the_next_conduction_band_eV": 0.5, "hole_mass_mₑ": 2.3, "hole_density_of_states_mass_mₑ": 7.4, "effective_density_of_valence_states_at_300_K_per_cm3": 5e+20, "valence_top_at": "Γ", "distance_to_the_next_valence_band_eV": 0.0}, "structure": {"cell": {"a": 8.458}, "sites": [["Ba", "8c", 0.25, 0.25, 0.25], ["Tb", "4a", 0, 0, 0], ["Sb", "4b", 0.5, 0.5, 0.5], ["O", "24e", 0.2646, 0, 0]], "relaxed_in": "r²SCAN", "starting_structure": "a measured one from the Crystallography Open Database"}, "ground_state": {"method": "r²SCAN", "program": "our DFT code", "energy_above_hull_meV_per_atom": 0, "magnetic_order_without_4f_moments": "none"}, "notes_on_the_results": {"notes": ["Three bands meet at the valence top."]}, "run_times": {"this_property": ["Our DFT code, r²SCAN single point with band energies, 4 runs (10 atoms, 4×4×4 k-mesh): from 5 s (bands at 20 k-points) to 17 s (bands at 139 k-points) on 4 vCPUs, summing to 39 s.", "Our DFT code, r²SCAN single point with band energies, 2 runs (10 atoms, 4×4×4 k-mesh, bands at 320 k-points): 7 to 9 s each on 16 vCPUs (AMD EPYC).", "BoltzTraP2, band interpolation and Boltzmann transport (10 atoms, 4 bands, 253 irreducible k-points): 9 s on 4 vCPUs (AMD EPYC).", "Together these used 7.5 vCPU-minutes."]}}